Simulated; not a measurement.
{"series": "Grain boundaries in W (bcc): the misorientation of the (113) twin, on other planes through [1-10]", "what_changes": "the plane's inclination to (113)", "about": "These values are gathered from the members' own records, and the series may have further members that aren't given here. A pair of members is compared in the methods that have both. The methods disagree on it if two put it in opposite orders, each by more than any stated margin, and it's otherwise too close to tell if one is within that margin. Signs are counted likewise. A percentage is null where the mean size is within the margin. Agreement between methods doesn't show that they're right.", "quantities": [{"quantity": "the boundary's energy, in J/m²", "methods_and_checks": ["DFT at 0 K in the DFT code, on the lowest form that a search with potentials found, but for any that was set aside. r²SCAN relaxed it, and PBEsol and RPBE are single points, scaled to their own bulk volumes. The parted faces keep the boundary's repeat, with no larger reconstruction, and may keep part of the boundary. This sort missed its lab check, of clean boundaries in metals. The median of three of our higher-energy boundaries stood for a polycrystal. The energies were measured hot, and ours are at 0 K. Works of separation are unchecked."], "members": [{"member": "0.0°, Σ11 (113)[1-10] symmetric tilt boundary", "r²SCAN": 2.6, "PBEsol": 2.478, "RPBE": 2.298}, {"member": "19.5°, Σ11 (7 7 10)/(1 1 14)[1-10] asymmetric tilt boundary", "r²SCAN": 2.775, "PBEsol": 2.652, "RPBE": 2.463}, {"member": "35.3°, Σ11 (554)/(-1-18)[1-10] asymmetric tilt boundary", "r²SCAN": 2.837, "PBEsol": 2.721, "RPBE": 2.527}, {"member": "54.7°, Σ11 (441)/(-2-25)[1-10] asymmetric tilt boundary", "r²SCAN": 2.847, "PBEsol": 2.713, "RPBE": 2.525}, {"member": "64.8°, Σ11 (110)/(-7 -7 12)[1-10] asymmetric tilt boundary", "r²SCAN": 2.793, "PBEsol": 2.668, "RPBE": 2.481}, {"member": "90.0°, Σ11 (332)[1-10] symmetric tilt boundary", "r²SCAN": 2.578, "PBEsol": 2.447, "RPBE": 2.279}], "agreement": {"margin": 0.02, "all methods": {"on_each_member's_sign": {"agree": 6, "disagree": 0}, "on_each_pair's_order": {"agree": 12, "disagree": 0, "too_close_to_tell": 3}}, "PBEsol against r²SCAN": {"on_each_member's_sign": {"agree": 6, "disagree": 0}, "on_each_pair's_order": {"agree": 13, "disagree": 0, "too_close_to_tell": 2}, "mean_difference": -0.125, "mean_absolute_difference_as_percent_of_the_mean_size": 4.6, "mean_absolute_difference_in_changes_between_members_as_percent_of_their_mean_size": 5.7}, "RPBE against r²SCAN": {"on_each_member's_sign": {"agree": 6, "disagree": 0}, "on_each_pair's_order": {"agree": 12, "disagree": 0, "too_close_to_tell": 3}, "mean_difference": -0.31, "mean_absolute_difference_as_percent_of_the_mean_size": 11.3, "mean_absolute_difference_in_changes_between_members_as_percent_of_their_mean_size": 7.1}}}, {"quantity": "the work of separation, in J/m²", "methods_and_checks": ["DFT at 0 K in the DFT code, on the lowest form that a search with potentials found, but for any that was set aside. r²SCAN relaxed it, and PBEsol and RPBE are single points, scaled to their own bulk volumes. The parted faces keep the boundary's repeat, with no larger reconstruction, and may keep part of the boundary. This sort missed its lab check, of clean boundaries in metals. The median of three of our higher-energy boundaries stood for a polycrystal. The energies were measured hot, and ours are at 0 K. Works of separation are unchecked."], "members": [{"member": "0.0°, Σ11 (113)[1-10] symmetric tilt boundary", "r²SCAN": 5.39, "PBEsol": 5.59, "RPBE": 4.69}, {"member": "19.5°, Σ11 (7 7 10)/(1 1 14)[1-10] asymmetric tilt boundary", "r²SCAN": 5.34, "PBEsol": 5.54, "RPBE": 4.65}, {"member": "35.3°, Σ11 (554)/(-1-18)[1-10] asymmetric tilt boundary", "r²SCAN": 5.28, "PBEsol": 5.47, "RPBE": 4.58}, {"member": "54.7°, Σ11 (441)/(-2-25)[1-10] asymmetric tilt boundary", "r²SCAN": 4.86, "PBEsol": 5.07, "RPBE": 4.22}, {"member": "64.8°, Σ11 (110)/(-7 -7 12)[1-10] asymmetric tilt boundary", "r²SCAN": 4.57, "PBEsol": 4.76, "RPBE": 3.96}, {"member": "90.0°, Σ11 (332)[1-10] symmetric tilt boundary", "r²SCAN": 5.22, "PBEsol": 5.45, "RPBE": 4.56}], "agreement": {"margin": 0.04, "all methods": {"on_each_member's_sign": {"agree": 6, "disagree": 0}, "on_each_pair's_order": {"agree": 13, "disagree": 0, "too_close_to_tell": 2}}, "PBEsol against r²SCAN": {"on_each_member's_sign": {"agree": 6, "disagree": 0}, "on_each_pair's_order": {"agree": 14, "disagree": 0, "too_close_to_tell": 1}, "mean_difference": 0.203, "mean_absolute_difference_as_percent_of_the_mean_size": 4.0, "mean_absolute_difference_in_changes_between_members_as_percent_of_their_mean_size": 4.6}, "RPBE against r²SCAN": {"on_each_member's_sign": {"agree": 6, "disagree": 0}, "on_each_pair's_order": {"agree": 13, "disagree": 0, "too_close_to_tell": 2}, "mean_difference": -0.667, "mean_absolute_difference_as_percent_of_the_mean_size": 13.0, "mean_absolute_difference_in_changes_between_members_as_percent_of_their_mean_size": 11.8}}}, {"quantity": "the excess volume, in Å³/Å²", "methods_and_checks": ["DFT at 0 K in the DFT code, on the lowest form that a search with potentials found, but for any that was set aside. r²SCAN relaxed it, and PBEsol and RPBE are single points, scaled to their own bulk volumes. The parted faces keep the boundary's repeat, with no larger reconstruction, and may keep part of the boundary. This sort missed its lab check, of clean boundaries in metals. The median of three of our higher-energy boundaries stood for a polycrystal. The energies were measured hot, and ours are at 0 K. Works of separation are unchecked."], "members": [{"member": "0.0°, Σ11 (113)[1-10] symmetric tilt boundary", "r²SCAN": 0.32}, {"member": "19.5°, Σ11 (7 7 10)/(1 1 14)[1-10] asymmetric tilt boundary", "r²SCAN": 0.32}, {"member": "35.3°, Σ11 (554)/(-1-18)[1-10] asymmetric tilt boundary", "r²SCAN": 0.34}, {"member": "54.7°, Σ11 (441)/(-2-25)[1-10] asymmetric tilt boundary", "r²SCAN": 0.31}, {"member": "64.8°, Σ11 (110)/(-7 -7 12)[1-10] asymmetric tilt boundary", "r²SCAN": 0.3}, {"member": "90.0°, Σ11 (332)[1-10] symmetric tilt boundary", "r²SCAN": 0.26}]}]}